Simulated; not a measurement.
{"formula": "CdSe", "space_group": "P6_3mc", "property": "point defect", "of": {"defect": "Y on Cd's site"}, "method": {"name": "DD-RSH-CAM supercell at one k-point, with the atoms relaxed from where r²SCAN+rVV10 left them after a search in PBEsol, and corrected for its size, with r²SCAN+rVV10's changes of energy in a larger supercell of 96 atoms", "program": "VASP 6.6.1, with our DFT code for the band gap and the permittivities, and pydefect 0.10.1 for the correction", "known_error": "Seventeen donors' levels were 0.19 eV from measured ones on average, but the six deeper than 0.1 eV were 0.4 off and the worst 1.7; those tests had no larger supercell and no relaxation in the hybrid."}, "notes": ["Charges from +1 to −1 were calculated, in a supercell of 48 atoms whose images lie 11.1 Å apart. There, at one mean-value k-point, away from Γ, VASP relaxed nine defect structures with PBEsol, and then, with r²SCAN+rVV10, the best at each charge that the defect held. A relaxation stops, often at its first step in the second functional, once it is predicted to gain under 4 meV more in the first or 8 meV in the second, and that gain is counted. One that runs out of steps may have up to 50 meV left. The size correction (after Kumagai and Oba) uses a static permittivity of 9.4 to 9.9 by axis.", "A DX centre isn't ruled out, since the search has missed that deep state of charge −1 in other such donors. Only the nearest neighbours are listed, so longer bonds may be left out.", "A shallow level's depth isn't the hybrid's own, since the model takes its mass and permittivity from the study in r²SCAN."], "caution": "Some of these results are doubtful; see the notes after them.", "values": {"host_band_gap_eV": 2.1, "stable_charges": [1, 0], "transition_levels": [{"charges": "+1/0", "above_valence_band_eV": 2.09, "below_conduction_band_eV": 0.02, "kind": "shallow donor"}]}, "structure": {"cell": {"a": 4.317, "c": 7.042}, "sites": [["Cd", "2b", "1/3", "2/3", 0], ["Se", "2b", "1/3", "2/3", 0.3757]], "relaxed_in": "r²SCAN+rVV10", "starting_structure": "a measured one from the Crystallography Open Database"}, "ground_state": {"method": "r²SCAN+rVV10", "program": "our DFT code", "energy_above_hull_meV_per_atom": 0, "magnetic_order": "none"}, "notes_on_the_results": {"notes": ["VASP then relaxed the perfect cell and two of the defect's structures in DD-RSH-CAM, on the same lattice but without dispersion forces. The perfect cell's atoms hardly moved. The valence-band top is the perfect cell's highest level, moved by r²SCAN's step from its k-point to the true top, and the gap of 2.1 eV is DD-RSH-CAM's by our DFT code. DD-RSH-CAM's share of exact exchange falls from 100% at short range to 16% at long range, which is the inverse of the crystal's electronic permittivity, and is half way between at 0.4 Å.", "With r²SCAN+rVV10, VASP also relaxed the states that are stable or nearly so in a larger supercell, of 96 atoms whose images lie 14.1 Å apart, and corrected them likewise. That changed their energies by 0.00 eV at +1. DD-RSH-CAM wasn't run in that cell, and its energies at those charges are given the same changes.", "As the Fermi level rises through the gap, the defect's charge goes from +1 to 0. (+1/0) is shallow: no deeper state of its electron was found, and a hydrogen-like model with a calculated band mass of 0.11 free-electron masses binds it by roughly 0.017 eV. No negative state was found to be stable in the gap.", "Counting from the valence-band top, the study from r²SCAN+rVV10's energies, in HSE06's gap of 1.6 eV, has (+1/0) shallow, about 0.017 eV from the conduction-band bottom by a hydrogen-like model.", "At a charge of +1, it has 4 Se at 2.69 Å, where Cd had 4 Se at 2.64 Å.", "In DD-RSH-CAM some of the charge is in a band at a charge of 0, so that state is left out.", "The defect's own relaxation in DD-RSH-CAM gained 0.01 eV at +1.", "These further numbers aren't settled. A state at a charge of 0 isn't counted, since some of the charge is in a band. If it is counted, then by DD-RSH-CAM's own states, at +1 and 0, (+1/0) lies 0.69 eV inside the conduction band. The energy of so spread an electron depends on the cell. At its one k-point, the perfect crystal's lowest empty level lies 1.13 eV above the conduction-band bottom, and the electron gains up to 0.26 eV by exchange with itself.", "The remaining notes are on the crystal's structure and ground state.", "At its size, the gap in r²SCAN+rVV10 is typically 20 to 40% too narrow, by our tests, and can be under half the real one."]}, "run_times": {"this_property": ["Our DFT code, r²SCAN DFPT permittivity and Born charges with their ground state (4 atoms, 245 k-points, 700-point k-mesh for the density and further k-points of its own for the field's response): 73 s on 4 vCPUs (AMD EPYC).", "Our DFT code, RPA@r²SCAN dielectric matrix at one q-point with its ground state (4 atoms, 2×2×2 k-mesh, 1,020 empty bands, 150 eV screening cutoff): 9 s on 16 vCPUs (AMD EPYC).", "Our DFT code, DD-RSH-CAM single point (4 atoms, 196 k-points): 21 s on 16 vCPUs (AMD EPYC).", "Our DFT code, r²SCAN single point, 2 runs (4 atoms): 6 s (108 k-points) and 7 s (486 k-points) on 4 vCPUs (AMD EPYC).", "Our DFT code, r²SCAN single point with band energies, 3 runs (4 atoms): from 5 s (108 k-points, bands at 3 k-points) to 8 s (108 k-points, bands at 64 k-points) on 4 vCPUs (AMD EPYC), summing to 20 s.", "Our DFT code, HSE06 single point (4 atoms, 196 k-points): 13 s on 16 vCPUs (AMD EPYC).", "Our DFT code, r²SCAN DFPT Γ-point phonons, permittivity and Born charges with their ground state (4 atoms, 245 k-points, 700-point k-mesh for the density and further k-points of its own for the field's response): 83 s on 4 vCPUs (AMD EPYC).", "pydefect, finite-size charge corrections, 10 runs: 2 to 3 s each on 4 vCPUs (AMD EPYC), summing to 23 s.", "Its runs, timed or not, include those on the perfect crystal, and the semilocal search for the defect's structures."]}}